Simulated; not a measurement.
{"material": "amorphous Ge₂₅As₁₀Se₆₅", "nominal_atomic_percent": {"As": 10.0, "Ge": 25.0, "Se": 65.0}, "how_its_cells_were_made": "A learned potential (a NEP) cooled 6 melts of about 100 atoms (starting temperature 1200 K) at 0.7 K/ps, under 0.3 GPa, and another, PET-MAD, annealed them. VASP, in r²SCAN+rVV10 without spin, then relaxed each glass's atoms and volume at 0 K. The melts were cooled under a load, which was chosen to bring six trial glasses near their measured densities. So fast a quench leaves more disorder than a real glass has, and the composition may really crystallise or unmix.", "cell": "Number 1 of 6. One cell's values scatter about the glass's.", "atoms_in_the_cell": {"As": 10, "Ge": 25, "Se": 65}, "structure": {"method": "A learned potential's quench, last relaxed in r²SCAN+rVV10 by our DFT code.", "cubic_cell_side_angstrom": 14.504, "positions_angstrom": {"As": [[0.26, 4.21, 10.6], [10.7, 13.85, 11.26], [4.93, 0.99, 0.31], [11.8, 5.41, 14.5], [8.0, 2.96, 10.88], [11.35, 8.23, 11.01], [4.08, 7.09, 4.49], [12.69, 3.02, 6.71], [0.96, 9.99, 1.31], [10.6, 0.17, 13.61]], "Ge": [[6.1, 13.83, 7.08], [2.02, 12.43, 9.55], [9.45, 10.57, 5.26], [6.04, 0.44, 10.39], [10.34, 5.31, 7.42], [14.23, 3.13, 13.54], [6.22, 2.47, 5.69], [8.2, 0.2, 1.55], [13.34, 11.46, 11.06], [13.41, 8.82, 13.37], [6.37, 7.81, 12.64], [2.96, 7.72, 7.63], [1.11, 0.82, 1.43], [0.37, 1.25, 8.33], [7.78, 4.03, 8.65], [8.23, 5.26, 0.11], [4.32, 9.06, 14.41], [6.99, 10.05, 7.24], [6.01, 4.96, 3.0], [14.12, 12.59, 3.05], [11.75, 7.84, 5.13], [0.16, 7.76, 6.28], [10.47, 13.25, 3.09], [4.14, 12.71, 12.55], [4.19, 9.55, 10.46]], "Se": [[8.27, 0.86, 13.78], [0.56, 2.69, 6.45], [7.14, 10.6, 4.78], [9.46, 9.54, 7.36], [5.07, 7.29, 6.69], [5.72, 2.51, 11.54], [8.01, 6.16, 12.39], [3.23, 10.41, 12.61], [9.01, 6.98, 1.6], [9.51, 3.1, 7.29], [13.77, 6.92, 4.24], [3.05, 2.2, 1.38], [1.41, 5.98, 7.24], [1.32, 13.67, 7.64], [10.31, 12.38, 13.07], [13.18, 13.79, 10.93], [6.5, 9.04, 10.6], [13.9, 1.43, 3.02], [4.19, 7.01, 13.25], [10.01, 1.07, 2.82], [12.74, 3.42, 11.73], [11.37, 10.49, 10.15], [1.62, 13.07, 1.86], [6.26, 12.89, 11.61], [8.61, 12.38, 1.88], [1.87, 9.43, 6.39], [10.54, 12.71, 5.39], [0.1, 7.81, 0.64], [6.65, 9.36, 14.46], [8.71, 6.27, 8.84], [12.63, 5.1, 8.03], [6.24, 7.29, 3.39], [0.62, 10.56, 9.8], [0.15, 10.3, 3.57], [2.95, 7.61, 10.01], [1.49, 2.16, 10.2], [12.23, 12.55, 1.65], [4.06, 11.32, 8.9], [13.93, 11.12, 13.34], [7.61, 3.72, 4.19], [13.7, 7.71, 11.28], [5.66, 3.79, 7.6], [3.24, 9.39, 1.96], [10.01, 3.76, 14.17], [6.12, 4.36, 0.67], [7.71, 0.72, 6.05], [2.31, 13.78, 11.52], [4.06, 1.4, 5.22], [11.03, 8.54, 13.4], [8.28, 0.81, 9.78], [4.56, 0.36, 8.61], [12.66, 8.71, 7.15], [13.44, 3.99, 1.09], [4.62, 13.6, 5.21], [11.01, 5.91, 2.22], [7.6, 12.38, 8.09], [1.51, 4.44, 12.67], [4.38, 13.13, 0.34], [6.07, 0.79, 2.4], [10.02, 6.24, 5.28], [3.84, 4.71, 3.91], [14.12, 14.29, 4.71], [10.8, 9.42, 3.63], [12.51, 1.29, 8.39], [0.07, 0.81, 13.81]]}}, "density": {"method": "The volume that VASP's r²SCAN+rVV10 gave after the learned potential's quench.", "known_error": "It was about 4% under the measured density in 32 chalcogenide glasses and films.", "g_per_cm3": 4.19}, "thermal_conductivity": {"method": "Calculated by the harmonic theory of Allen and Feldman, in r²SCAN+rVV10 without spin, by our plane-wave PAW DFT code. That relaxed the cell's atoms again at its volume, to 0.003 eV/Å, and found its force constants by perturbation theory, at 300 eV and Γ. They were interpolated to 4×4×4 wavevectors, with the long-ranged forces of the Born charges. A mode's diffusivity sums its couplings to the others by the heat flux, and we gave that sum's delta function a Gaussian's standard deviation of 0.41 meV, which is four spacings of the lower half of the modes. The modes have Bose–Einstein statistics, and the structure is frozen at every temperature. Anharmonicity, the long free paths of sound waves, any electrons' heat and a film's interfaces are left out.", "known_error": "It usually reads low, and it failed its check on changes. For about 35 chalcogenide glasses and films at room temperature, it gave a median of about 0.75 of the measured value, and 0.6 to 1.15 for eight in ten. Most bulk selenides read about 0.7, as did Ge₂Sb₂Te₅, the best-measured film, while one laboratory's films and two Te-rich glasses mostly read high. It followed the changes among bulk Ge–Ga–Se glasses, but among like tellurides it did worse than assuming none. Other temperatures are unchecked, and many such glasses soften or crystallise below 600 K.", "at_300_k_w_per_m_k": 0.136, "along_x_y_and_z_at_300_k_w_per_m_k": [0.146, 0.137, 0.124], "by_temperature_w_per_m_k": {"100 K": 0.12, "150 K": 0.129, "200 K": 0.133, "250 K": 0.135, "300 K": 0.136, "400 K": 0.137, "500 K": 0.138, "600 K": 0.138}}, "dielectric_response": {"method": "Perturbation theory in r²SCAN+rVV10 by our DFT code, on one shifted k-point, with the ions' part from the harmonic modes at Γ. One soft mode can dominate that part in a cell.", "known_error": "These weren't checked against measurements, and defect levels in a quenched cell's gap can inflate them. In 99 chalcogenide cells the electronic constant was a median 6% above that of a method in VASP, and the static one 9%.", "electronic_dielectric_constant": 6.43, "static_dielectric_constant": 8.52, "mean_born_charges_e": {"As": 1.41, "Ge": 2.33, "Se": -1.11}}, "run_times": ["r²SCAN+rVV10 relaxation, perturbation theory with a field and Allen–Feldman sums in our DFT code (100 atoms): 1,130 s on 16 vCPUs (AMD EPYC)."]}